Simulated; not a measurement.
{"formula": "C2H7ClN4O4S", "space_group": "P-1", "property": "effective masses", "method": {"name": "r²SCAN+rVV10 without spin–orbit coupling or phonons, as the bare bands' conductivity masses, averaged over each edge's carriers at 300 K", "program": "The DFT code and BoltzTraP2 26.3.1"}, "notes": ["A carrier's mass is the harmonic mean over directions.", "The distance to the next band is the least at one k-point, among the states within 0.1 eV of the edge.", "A density-of-states mass gives the effective density of states at 300 K, and can lie under the conductivity mass where a band isn't parabolic.", "Values are capped at 50 mₑ. A heavier mass is only rough, and the interpolation's noise can make it far too light.", "Coordinates of k are in the reciprocal axes of the conventional cell.", "The remaining notes are on the crystal's structure and ground state.", "In a crystal of molecules, the gap in r²SCAN+rVV10 was typically 35 to 45% narrower than by G₀W₀ in our tests."], "caution": "Some of these results are doubtful; see the notes after them.", "structure": {"cell": {"a": 5.718, "b": 8.498, "c": 8.868, "alpha": 109.51, "beta": 92.93, "gamma": 105.52}, "sites": [["C", "2i", 0.0652, 0.2404, 0.1963], ["C", "2i", 0.2092, 0.5885, 0.6719], ["H", "2i", 0.0418, 0.4658, 0.1818], ["H", "2i", 0.0671, 0.0125, 0.2236], ["H", "2i", 0.1505, 0.8893, 0.6846], ["H", "2i", 0.1493, 0.3548, 0.7067], ["H", "2i", 0.3122, 0.3545, 0.0783], ["H", "2i", 0.3254, 0.1528, 0.0758], ["H", "2i", 0.3803, 0.403, 0.5934], ["O", "2i", 0.1442, 0.8104, 0.2596], ["O", "2i", 0.2812, 0.5951, 0.0711], ["O", "2i", 0.3759, 0.8825, 0.0666], ["O", "2i", 0.4318, 0.1693, 0.719], ["N", "2i", 0.0109, 0.8895, 0.7523], ["N", "2i", 0.0272, 0.6212, 0.7637], ["N", "2i", 0.2343, 0.2433, 0.0989], ["N", "2i", 0.2564, 0.4417, 0.6644], ["S", "2i", 0.3613, 0.7186, 0.5792], ["Cl", "2i", 0.3456, 0.7813, 0.1712]], "relaxed_in": "r²SCAN+rVV10", "starting_structure": "a measured one from the Crystallography Open Database"}, "values": {"electron_mass_mₑ": 3.7, "electron_masses_by_direction_mₑ": {"at 5° from [1−1−1]": 1.6, "at 22° from the normal to the bc plane": 5.8, "at 9° from [01−1]": "over 50"}, "electron_density_of_states_mass_mₑ": 6.5, "effective_density_of_conduction_states_at_300_K_per_cm3": 4.2e+20, "conduction_bottom_at": "zone-boundary point k = (0.5, −0.5, 0.5)", "distance_to_the_next_conduction_band_eV": 0.34, "hole_mass_mₑ": "over 50", "hole_masses_by_direction_mₑ": {"at 12° from a": "over 50", "at 17° from the normal to the ac plane": "over 50", "at 8° from the normal to the ab plane": "over 50"}, "hole_density_of_states_mass_mₑ": 22, "effective_density_of_valence_states_at_300_K_per_cm3": 2.6e+21, "valence_top_at": "zone-boundary point k = (0.5, 0, −0.5)", "distance_to_the_next_valence_band_eV": 0.08}, "ground_state": {"method": "r²SCAN+rVV10", "program": "dft", "energy_above_hull_meV_per_atom": 502, "magnetic_order": "none"}, "notes_on_the_results": {"notes": ["Electrons, whose edge lies at the zone-boundary point k = (0.5, −0.5, 0.5): 1.58 mₑ at 5° from [1−1−1], 5.82 at 22° from the normal to the bc plane and 580 at 9° from [01−1], with a harmonic mean of 3.72. Their density-of-states mass, with all bands and valleys, is 6.52 mₑ. At the edge's own wavevector, the next band lies 0.58 eV higher. Among the states within 0.1 eV of the edge, that vertical distance falls to about 0.34 eV.", "Holes, whose edge lies at the zone-boundary point k = (0.5, 0, −0.5): 62 mₑ at 12° from a, 110 at 17° from the normal to the ac plane and 480 at 8° from the normal to the ab plane, with a harmonic mean of 110. Their density-of-states mass, with all bands and valleys, is 22.1 mₑ. At the edge's own wavevector, the next band lies 0.14 eV lower. Among the states within 0.1 eV of the edge, that vertical distance falls to about 0.08 eV.", "HSE06 puts the valence top at zone-boundary point k = (0.5, −0.5, 0.5), so the holes' masses may differ from these.", "The remaining notes are on the crystal's structure and ground state.", "Its volume ends 8% smaller than in the measured structure from which it began. The calculation leaves out thermal and zero-point expansion."], "on_the_method": {"known_error": "We have no test on crystals of molecules or on bands as narrow as its electrons' and holes', whose masses depend strongly on the functional, and whose real carriers often hop as small polarons."}}, "run_times": {"this_property": ["r²SCAN+rVV10 single point with band energies, 6 runs (38 atoms, 36 k-points): from 7 s (bands at 1 k-point) to 58 s (bands at 320 k-points) on 16 vCPUs, summing to 3.0 min.", "BoltzTraP2, band interpolation and Boltzmann transport (38 atoms, 6 bands, 554 irreducible k-points): 5 s on 4 vCPUs (AMD EPYC).", "Together these used 49 vCPU-minutes."]}}